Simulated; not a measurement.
{"formula": "TaB2", "space_group": "P6/mmm", "property": "sound speeds, the Debye temperature, and rough estimates of the thermal conductivity", "method": {"name": "Christoffel's equation for sound, starting from the crystal as relaxed in PBE+D3", "program": "dft", "run_in": "PBE+D3", "by_quantity": ["Debye temperature, longitudinal speed of sound, transverse speed of sound: PBE+D3, from the elastic constants"], "in_general": "The elastic constants, from strained cells in the ground state's own method, give the speeds and the Debye temperature. Cahill's model gives the conductivity of a glass, and Slack's formula a rough one for the crystal, with no scattering calculated and the anharmonicity guessed from Poisson's ratio. In our test on 51 measured crystals, with r²SCAN's elastic constants, Slack's was typically off by a factor of 2.6, either way. The ground state's own program gives the stresses. Our own scripts fit the elastic constants to them, and apply the published formulas."}, "values": {"longitudinal_sound_speed_of_a_polycrystal_in_km/s": 6.96, "shear_sound_speed_of_a_polycrystal_in_km/s": 4.13, "Debye_mean_of_the_sound_speeds_in_km/s": 4.56, "highest_sound_speed_in_any_direction_in_km/s": 7.17, "lowest_sound_speed_in_any_direction_in_km/s": 3.6, "acoustic_impedance_of_a_polycrystal_in_MRayl": 86.8, "Debye_temperature_from_the_elastic_constants_in_K": 653, "least_lattice_thermal_conductivity_at_300_K_by_Cahill's_model_in_W/(m_K)": 1.51, "lattice_thermal_conductivity_at_300_K_by_Slack's_formula_in_W/(m_K)": null}, "structure": {"cell": {"a": 3.076, "c": 3.291}, "sites": [["Ta", "1a", 0, 0, 0], ["B", "2d", "1/3", "2/3", 0.5]], "relaxed_in": "PBE+D3", "starting_structure": "a measured one from the Crystallography Open Database"}, "notes_on_the_results": {"notes": ["Sound, from the elastic constants by the DFT code's PBE+D3: in a polycrystal 6.96 km/s lengthwise and 4.13 in shear, from a bulk modulus of 320 GPa, a shear modulus of 213 GPa and a density of 12.47 g/cm³. Its acoustic impedance is 86.8 MRayl.", "The three waves' speeds in km/s are 7.12, 4.43 and 4.30 along a; 6.12, 4.30 and 4.30 along c. Over all directions they range from 3.60 to 7.17.", "Debye temperature: 653 K, from a mean speed of 4.56 km/s, which is over the single crystal's directions and weights the slowest waves most.", "Cahill's model gives 1.51 W/(m K) at 300 K for the conductivity that its lattice would have as a glass, which is roughly the least that it could have.", "In PBE+D3 it is a metal, whose electrons carry and scatter heat, so Slack's estimate is left out."]}, "run_times": {"this_calculation": ["PBE+D3 relaxation in a fixed cell for the elastic constants, 2 runs (3 atoms, 12,672 k-points, 1 step): 2 to 3 s each on 4 vCPUs (AMD EPYC).", "PBE+D3 relaxation in a fixed cell for the elastic constants, 2 runs (3 atoms, 12,672 k-points, 3 steps): 8 s each on 16 vCPUs (AMD EPYC).", "Together these used 4.6 vCPU-minutes."]}}